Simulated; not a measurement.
{"formula": "Au2Sn", "space_group": "I4/mmm", "property": "plasma frequency and Fermi velocity", "method": {"name": "r²SCAN", "program": "The DFT code and BoltzTraP2 26.3.1", "known_error": "In our tests on 28 metals, its plasma frequencies missed the measured ones by 13% in the median and were mostly too high, most of all in the magnets Fe and FeSn, at 1.7 and 2.6 times the measured."}, "notes": ["BoltzTraP2 interpolated the bands from 301 irreducible k-points. The sums over the Fermi surface are at 300 K, without spin–orbit coupling. The plasma frequency is Drude's, unscreened. All electrons are taken to have one mean free path λ, which isn't calculated. Correlations that make electrons heavier are left out."], "values": {"plasma_frequency_eV": 7.44, "rms_fermi_velocity_1e5_m_per_s": 12.2, "resistivity_times_mean_free_path_1e-16_ohm_m2": 11.3, "lowest_plasma_frequency_eV": 6.3, "highest_plasma_frequency_eV": 7.94, "resistivity_times_mean_free_path_along_best_axis_1e-16_ohm_m2": 10.2, "resistivity_times_mean_free_path_along_worst_axis_1e-16_ohm_m2": 14.4}, "structure": {"cell": {"a": 3.805, "c": 8.333}, "sites": [["Au", "4e", 0, 0, 0.3325], ["Sn", "2a", 0, 0, 0]], "relaxed_in": "r²SCAN", "starting_structure": "a calculated one from the Alexandria database"}, "ground_state": {"method": "r²SCAN", "program": "dft", "energy_above_hull_meV_per_atom": 46, "magnetic_order": "none"}, "notes_on_the_results": {"notes": ["The plasma frequency is 7.94 eV in the ab plane and 6.30 along c, with a root mean square of 7.44. On their own k-mesh, these sums have 0.29 states per eV and atom at the Fermi level.", "The resistivity times λ is 10.2 × 10⁻¹⁶ Ω m² in the ab plane and 14.4 along c, with a harmonic mean of 11.3.", "The remaining notes are on the crystal's structure and ground state.", "Another structure of this formula, one from Alexandria in space group Pnma, lies 26 meV per atom below the crystal."]}, "run_times": {"this_property": ["r²SCAN single point with band energies, 3 runs (3 atoms, 800 k-points): from 6 s (bands at 114 k-points) to 12 s (bands at 320 k-points) on 4 vCPUs (AMD EPYC), summing to 27 s.", "BoltzTraP2, band interpolation and Boltzmann transport, 2 runs (3 atoms, 4 bands): 11 s (114 irreducible k-points) and 11 s (301 irreducible k-points) on 4 vCPUs (AMD EPYC).", "Together these used 3.3 vCPU-minutes."]}}